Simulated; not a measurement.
{"formula": "Zn7Al", "space_group": "P-6m2", "property": "optical response and colour of a metal", "method": {"name": "r²SCAN", "program": "dft", "known_error": "In our tests on 21 metals, its reflectance near 633 nm missed the measured one by 4 percentage points in the median, but by 19 to 28 in copper, TiN and AuAl₂, and in an earlier test by 38 in VN."}, "notes": ["The spectrum is that of independent particles, without local fields or spin–orbit coupling. The free electrons' damping isn't calculated, but taken as 0.1 eV. The transitions between bands are smeared by 0.1 eV, and their lifetimes, which would smooth peaks and dips, are left out.", "A reflectance is a flat surface's at normal incidence, and the colour is that of its mirror reflection in daylight. They and ε are means over polarisations. The film is free-standing and has that mean ε, and the sunlight is AM1.5G. The sphere is far smaller than the wavelength, and a value for a range is a mean over photon energy.", "The lowest plasmon is taken as the first energy at which ε₁ rises through zero with an ε₂ under 2, or under 5 if that zero is sharp. The strongest peak of energy loss can lie far higher. Over 8 eV ε₁ often grazes zero, so the plasmon can be many eV wide, and another zero could have counted. Its energy hasn't been tested against measurement."], "values": {"unscreened_plasma_energy_of_free_electrons_eV": 7.98, "least_unscreened_plasma_energy_over_polarisations_eV": 6.84, "polarisation_of_plasmon_and_onset": "along c", "lowest_plasmon_eV": 12.91, "interband_onset_eV": null, "reflectance_percent": {"450 nm": 85, "550 nm": 82, "633 nm": 80, "650 nm": 79}, "permittivity_at_633_nm": {"ε1": -35, "ε2": 62}, "interband_ε2": {"0.5 eV": 52, "0.75 eV": 13, "1 eV": 8.2, "1.25 eV": 28, "1.5 eV": 64, "2 eV": 57, "3 eV": 12, "5 eV": 1.5}, "plasmonic_quality_−ε1/ε2_at_633_nm": 0.56, "colour_CIELAB": {"L*": 92, "a*": -1, "b*": -2, "C*": 2}, "sunlight_absorbed_by_an_opaque_piece_percent": 22, "daylight_through_a_10_nm_film_percent": 5, "width_of_hyperbolic_range_eV": 0.0, "absorption_of_a_small_sphere_in_water_um2_per_um3": {"400 to 700 nm": 4.0, "700 to 1350 nm": 2.6}, "mean_interband_ε2_from_800_to_2500_nm": 27}, "structure": {"cell": {"a": 5.231, "c": 4.987}, "sites": [["Zn", "1a", 0, 0, 0], ["Zn", "3j", 0.5004, 0.4996, 0], ["Zn", "3k", 0.8333, 0.1667, 0.5], ["Al", "1d", "1/3", "2/3", 0.5]], "relaxed_in": "r²SCAN", "starting_structure": "a calculated one, made by putting other elements into a structure from the Materials Project or the Crystallography Open Database and relaxing it with the learned potential PET-OMat"}, "ground_state": {"method": "r²SCAN", "program": "dft", "energy_above_hull_meV_per_atom": 28, "magnetic_order": "none"}, "notes_on_the_results": {"notes": ["The free electrons' plasma energy is 7.98 eV (6.8 across c and 9.9 along c). The plasmon is given for light polarised along c, where the crystal conducts best. With the transitions between bands, the lowest plasmon lies at 12.91 eV, where that polarisation's ε₁ rises through zero and ε₂, with the free electrons' part, is 0.52.", "Up to 8 eV, the mean ε₂ of the transitions between bands has a local peak of 83 at 1.7 eV. For light polarised along c, the ε₂ of the transitions between bands is already over 1 at 0.3 eV, the lowest energy that is looked at, so no onset is given. A clear window, in which it stays under 1 just above the plasmon, is looked for only where the plasmon lies under 5 eV.", "At 633 nm, depending on the polarisation, it reflects 78% across c and 83% along c, a contrast of 5 points.", "Between 0.5 and 5 eV, a small sphere of it in water absorbs with its most prominent peak at 1.04 eV, where its cross-section for each volume is 5.3 μm² per μm³ and ε is −3.8 + 15i for the polarisation that absorbs most. By 5 eV that cross-section has risen further, to 42. The sphere's plasmon needs ε₁ near −3.5 and a small ε₂.", "From 1.07 eV to 1.73 eV, ε₁ is negative for one polarisation and positive for another. But to count as hyperbolic it has to be larger in size than ε₂ in both, and no such range is 0.05 eV wide. Within that stretch it comes nearest at 1.17 eV, where ε is 18 + 21i across c and −21 + 22i along c."]}, "run_times": {"this_property": ["r²SCAN single point with independent-particle optics (8 atoms, 9×9×9 k-mesh, 84 bands, k·p interpolation between the k-points): 89 s on 4 vCPUs (AMD EPYC)."]}}